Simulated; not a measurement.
{"formula": "Rb2La2PaSe6", "space_group": "C2/m", "property": "refractive index and optical absorption", "method": {"name": "r²SCAN+rVV10 by independent particles, moved to HSE06's gap, without excitons, local fields, phonons or spin–orbit coupling", "program": "dft", "known_error": "We have no test on magnets, and in our tests on 54 other crystals with direct gaps over 1.2 eV, it missed the refractive index measured below the gap by 3% on average."}, "notes": ["Spin–orbit coupling, which is left out, splits a partly filled f shell, and may change the gap and this spectrum markedly.", "The onsets share the error of HSE06's gap. We have no test on such magnets, and in our tests on four magnetic dioxides of actinides HSE06 missed the measured gap by 0.3 eV on average.", "Coordinates of k are in the reciprocal axes of the conventional cell.", "The remaining notes are on the crystal's structure and ground state.", "Few compounds of Pa have been made, so a missing competing phase is likelier than usual.", "A partly filled 5f shell has several states in r²SCAN, and a calculation can end in one that is up to 0.1 eV per atom above the lowest, with another gap and another ranking of the magnetic orders.", "r²SCAN puts the filled 5f levels of protactinium too high and the empty ones too low, so the real gap may be much wider than r²SCAN's.", "With spin–orbit coupling a gap in r²SCAN+rVV10 is usually too narrow, so it needn't be nearer the real one than the gap without.", "r²SCAN+rVV10 can choose the wrong magnetic order, or give one to a crystal that really has none."], "caution": "Some of these results are doubtful; see the notes after them.", "values": {"refractive_index_at_long_wavelengths": 2.14, "electronic_permittivity": 4.57, "refractive_index_at_589_nm": 2.29, "refractive_index_at_589_nm_by_polarisation": {"perpendicular to the ab plane": 2.1, "along b": 2.37, "along a": 2.38}, "birefringence_at_long_wavelengths": 0.169, "birefringence_at_589_nm": 0.277, "abbe_number": null, "onset_of_direct_absorption_at_1_per_μm_eV": 2.22, "onset_above_band_gap_eV": 0.02, "onset_of_direct_absorption_at_10_per_μm_eV": 4.35, "direct_absorption_at_589_nm_per_μm": 0, "efficiency_of_an_ideal_solar_cell_0.5_μm_thick_by_direct_absorption_percent": 12.8}, "structure": {"cell": {"a": 7.568, "b": 13.003, "c": 8.374, "beta": 107.76}, "sites": [["Rb", "4g", 0, 0.1703, 0], ["La", "4h", 0, 0.3342, 0.5], ["Pa", "2c", 0, 0, 0.5], ["Se", "4i", 0.2496, 0, 0.3016], ["Se", "8j", 0.2265, 0.1604, 0.6982]], "relaxed_in": "r²SCAN+rVV10", "starting_structure": "a calculated one from the Alexandria database"}, "ground_state": {"method": "r²SCAN+rVV10", "program": "dft", "energy_above_hull_meV_per_atom": 33, "magnetic_order": "ferromagnetic", "kind_of_order_is_decided_in_this_method": false}, "notes_on_the_results": {"notes": ["Every transition is moved up by 1.32 eV, which makes the least direct gap 2.20 eV, as in HSE06. That is also its band gap.", "The transition across r²SCAN+rVV10's least direct gap, at the zone-boundary point k = (0.5, 0.5, −0.5), is forbidden or nearly so: its Kane energy 2|p|²/m is under 0.01 eV. The first transition at that point whose mean Kane energy is 1 eV or more lies 2.23 eV higher.", "Some polarisation reaches 1 per μm at 2.20 eV, but from 3.36 to 4.08 eV none does, and only at 4.18 eV do they all. The first polarisation lies at 3° from a and the last along b, 90° apart. In between, the strongest absorption falls back to 0.15 per μm, at 3.58 eV.", "Up to 9 eV, the mean ε₂, smoothed by 0.1 eV, has peaks of 0.59 at 2.3 eV, 6.1 at 4.8 eV and 6.8 at 7.7 eV.", "The mean index rises by 0.0089 from 656 to 486 nm, for an Abbe number of 144.8, which doesn't count, since the crystal absorbs at or near those wavelengths.", "Sunlight (AM1.5G) offers 10.7 mA/cm² above the band gap of 2.20 eV, of which a film 500 nm thick on a mirror, with no reflection at its front, absorbs 7.3. With only the radiative loss of a perfect absorber with that gap, a film's efficiency would be 12.8%. That is as uncertain as the absorption near the edge.", "The shift exceeds the gap that it corrects, so the strength of the absorption near the edge is uncertain. Where that absorption is strong, the index is uncertain too, even at long wavelengths. In a magnet one shift for all transitions is crude, and those within an ion's own shell, which colour many such crystals, are missing. With Pa, spin–orbit coupling could lower the edge by anything from almost nothing to about 1.2 eV, and no value from this spectrum is corrected for that. If p, d or f levels of Pa form a band edge, spin–orbit coupling mixes them, which can brighten a weak or forbidden transition, though not one that parity forbids, and can shrink the spread between polarisations. r²SCAN+rVV10 misplaces the f levels of La and Pa, so the transitions from or to them are unreliable.", "A weaker band lies below the main absorption, and the onset at 1 per μm may be either's.", "The remaining notes are on the crystal's structure and ground state.", "The ground state's moments on protactinium are the spins alone, without the orbital moments that spin–orbit coupling brings. The real moments on protactinium, and their order, may be quite different, or they may vanish.", "The magnetic order is undecided, since the lowest states are too close to rank with confidence. The spins lie 7.5 Å or more apart and hardly couple, so they would be paramagnetic at all but the lowest temperatures."]}, "run_times": {"this_property": ["HSE06 single point with band energies, 2 runs (11 atoms, 3×3×3 k-mesh, bands at 5 k-points, spin-polarised): 3.4 to 8.7 min each on 16 vCPUs.", "PBEsol+U single point, 2 runs (11 atoms, 8 k-points, spin-polarised): 10 s to 3.4 min each on 4 vCPUs (Intel Xeon).", "PBEsol+U search for the lowest filling of the orbitals (11 atoms, 8 k-points, spin-polarised, light settings): 3.0 min on 4 vCPUs (Intel Xeon).", "r²SCAN+rVV10 single point with independent-particle optics, 2 runs (11 atoms, 100 k-points, spin-polarised): 56 s (1 k-point for the optics, 55 empty bands) and 5.4 min (103 empty bands, k·p interpolation between the k-points) on 16 vCPUs.", "Together these used 5.3 vCPU-hours."]}}